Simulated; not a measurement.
{"formula": "Ba7Sb3O2", "space_group": "I4/mmm", "property": "orbital make-up of the electronic states", "method": {"name": "r²SCAN+rVV10, with Löwdin's projections of the states", "program": "our DFT code", "known_error": "In our tests on 61 crystals, our DFT code and VASP agreed within 0.05 eV on a centre and 1 point on a share nine times in ten, but another choice of orbitals often changes a share by 10 to 60% of itself, and typically moves a centre by 0.1 eV, or by 0.3 for an early metal's d and 0.7 for a metal's p."}, "notes": ["Our DFT code projects the states on free atoms' orbitals, made orthogonal by Löwdin's method, and our own script averages over energy, so counts and shares are approximate.", "A shell's centre is the mean energy of the middle 80% of its filled states, over all its element's atoms, and its marks are the means around their 10% and 90% points. Its count includes its share of the bonds, so a formally empty shell has one too.", "What a shell has below the lowest energy that is counted, as in the 2s bands of N, O and F, is left out, so its count can be short.", "Energies are from the Fermi level, and states are counted down to −12 eV, or −17 for Ba 5p and Sb 5s. A shell may have gaps between its marks, so its centre is a mean and needn't be a level. Weight in a distant band can pull a mark far out, and the centre too.", "Densities of states are of both spins, and are converged to about 5%, except beside narrow peaks and in dips. Those at the Fermi level are averaged over about 0.1 eV, so beside a steep edge they take in its tail.", "The rest of the states lies in shells that aren't named, such as most elements' outer s, or in no orbital, as between the atoms. Most metals' empty p shells aren't projected on, so their neighbours' counts and shares take in part of that weight.", "The empty d shell of Ba is projected on for the shares, and not for the counts.", "The d shell of Ba is wide enough to take in part of the neighbours' states, so its weight at the Fermi level can be too high.", "These states are calculated without spin–orbit coupling, which would split Ba 5p and Sb 5p."], "values": {"filled_shells": {"Ba 5p": {"electrons_per_atom": 5.9, "centre_eV": -14.76, "lower_mark_eV": -15.3, "upper_mark_eV": -14.2}, "Sb 5s": {"electrons_per_atom": 1.8, "centre_eV": -9.26, "lower_mark_eV": -9.5, "upper_mark_eV": -9.1}, "Sb 5p": {"electrons_per_atom": 4.8, "centre_eV": -2.48, "lower_mark_eV": -3.1, "upper_mark_eV": -2.0}, "O 2p": {"electrons_per_atom": 5.3, "centre_eV": -4.37, "lower_mark_eV": -5.0, "upper_mark_eV": -3.6}}, "states_at_the_fermi_level_per_eV_per_atom": 0.4, "mean_states_per_eV_per_atom_in_ranges_from_the_fermi_level": {"−1.5 to 0 eV": 0.056, "−0.3 to 0 eV": 0.23, "0 to 0.3 eV": 0.58, "0 to 1.5 eV": 0.92}, "shares_at_the_fermi_level_percent": {"Ba 5d": 89, "Sb 5p": 5, "the rest": 5}, "states_at_the_fermi_level_per_eV_per_atom_of_its_element": {"Ba 5d": 0.61, "Sb 5s": 0.007, "Sb 5p": 0.076, "O 2p": 0.008}}, "structure": {"cell": {"a": 5.317, "c": 28.766}, "sites": [["Ba", "2a", 0, 0, 0], ["Ba", "4e", 0, 0, 0.2005], ["Ba", "8g", 0, 0.5, 0.0954], ["Sb", "2b", 0, 0, 0.5], ["Sb", "4e", 0, 0, 0.3214], ["O", "4e", 0, 0, 0.0945]], "relaxed_in": "r²SCAN+rVV10", "starting_structure": "a calculated one from the Alexandria database"}, "ground_state": {"method": "r²SCAN+rVV10", "program": "our DFT code", "energy_above_hull_meV_per_atom": 17, "magnetic_order": "none"}, "notes_on_the_results": {"notes": ["Within 1.5 eV of the Fermi level the density of states, per eV and atom and averaged over about 0.1 eV, is highest (1.22) at +0.95 eV. Unaveraged, it is under 0.002, as in a gap or a very light band, from about −1.53 to −0.73 eV."]}, "run_times": {"this_property": ["Our DFT code, r²SCAN+rVV10 single point with density of states, 2 runs (12 atoms, 7×7×7 k-mesh, 13×13×13 k-mesh for the density of states): 51 s each on 16 vCPUs (AMD EPYC).", "Of these, the runs added for the analysis of the shells (methods run: r²SCAN+rVV10) used 14 vCPU-minutes.", "Of these, the runs added for the analysis of the Fermi level (methods run: r²SCAN+rVV10) used 14 vCPU-minutes.", "A calculation may also rest on runs that weren't added for it."]}}